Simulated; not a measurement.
{"material": "amorphous Ti₅₅Hf₄₅ oxide", "nominal_atomic_percent": {"Hf": 15.0, "O": 66.67, "Ti": 18.33}, "how_its_cells_were_made": "The learned potential PET-MAD-S 1.6 cooled 6 melts of about 100 atoms (starting temperature 3700 to 4200 K) at 82 to 93 K/ps, with its pressure corrected to DFT's, to 45% of their starting temperature, and then to 300 K in a few ps. VASP, in r²SCAN+rVV10 without spin, then relaxed each glass's atoms and volume at 0 K. Springs kept the hot anions from pairing. So fast a quench leaves more disorder than a real glass has, and the composition may really crystallise or unmix.", "cells": 5, "density": {"method": "The volume that VASP's r²SCAN+rVV10 gave after the learned potential's quench.", "known_error": "It was 4% from the measured density (root mean square) in 45 oxide glasses and dense films.", "g_per_cm3": 6.7}, "thermal_conductivity": {"method": "Calculated by the harmonic theory of Allen and Feldman, in r²SCAN+rVV10 without spin, by our plane-wave PAW DFT code. That relaxed each cell's atoms again at its volume, to 0.003 eV/Å, and found its force constants by perturbation theory, at 500 eV and Γ. They were interpolated to 4×4×4 wavevectors, with the long-ranged forces of the Born charges. A mode's diffusivity sums its couplings to the others by the heat flux, and we gave that sum's delta function a Gaussian's standard deviation of 1.2 meV, which is four spacings of the lower half of the modes. The modes have Bose–Einstein statistics, and the structure is frozen at every temperature. Anharmonicity, the long free paths of sound waves, any electrons' heat and a film's interfaces are left out.", "known_error": "It usually reads low, and it failed its check on films. For about 55 bulk oxide glasses at room temperature, it gave a median 0.8 of the measured value, and 0.65 to 1.1 for eight in ten. About a quarter of those were measured as diffusivities, which we multiplied by our own heat capacities. For 19 oxide and nitride films the median was 0.8 too, but that range was 0.5 to 1.6, and it predicted the changes between one laboratory's films no better than assuming none. In–Zn and In–Ga–Zn oxides read 0.45 to 0.75, and no oxide of Hf or Zr could be checked. Other temperatures are nearly unchecked, and the cold values can be much lower still, as Si₃N₄'s was at 100 K.", "numerical_tests": "In tests on three to fourteen oxide cells each, other k-points, a higher cutoff or HSE06 moved the value at 300 K by under 2%. Twice the atoms moved Al₂O₃'s by 2%, and SiO₂'s by −1 ± 8%. VASP's force constants, with our own sum, agreed within 3% in two cells.", "at_300_k_w_per_m_k": 0.948, "its_standard_error_over_the_cells": 0.02, "by_cell_at_300_k_w_per_m_k": {"1": 0.895, "2": 0.957, "3": 1.04, "4": 0.941, "5": 0.911}, "thermal_diffusivity_at_300_k_mm2_per_s": 0.356, "by_temperature_w_per_m_k": {"100 K": 0.413, "150 K": 0.607, "200 K": 0.757, "250 K": 0.868, "300 K": 0.948, "400 K": 1.05, "500 K": 1.11, "600 K": 1.14}}, "minimum_thermal_conductivity": {"method": "Cahill and Pohl's formula, for comparison, with the speeds of sound from Voigt's averages of VASP's r²SCAN+rVV10 elastic constants. For those a learned potential proposed how the ions follow a strain.", "known_error": "For about 75 oxides and nitrides, the value at 300 K was a median 1.0 times the measured one, and 0.7 to 1.6 for eight in ten. Such cells' Young's moduli average about a fifth under the measured ones, so the speeds are probably a tenth low.", "longitudinal_and_transverse_speeds_km_per_s": [5.51, 2.84], "at_300_k_w_per_m_k": 1.1, "at_high_temperature_w_per_m_k": 1.2}, "thermodynamics": {"method": "Our harmonic sums over the same r²SCAN+rVV10 modes of our DFT code, at constant volume.", "known_error": "They weren't checked against measurements. They leave out anharmonicity, expansion, the glass transition and the configurational entropy.", "heat_capacity_j_per_g_k": {"100 K": 0.151, "150 K": 0.237, "200 K": 0.306, "250 K": 0.358, "300 K": 0.397, "400 K": 0.447, "500 K": 0.476, "600 K": 0.493}, "vibrational_entropy_at_300_k_j_per_k_and_mole_of_atoms": 18.3, "zero_point_energy_mev_per_atom": 72.1}, "vibrations": {"method": "Our sums over the same harmonic r²SCAN+rVV10 modes and Allen–Feldman diffusivities of our DFT code, with the cells pooled. A participation ratio is 1 where all atoms share a mode's energy equally.", "known_error": "They weren't checked against measurements. In four cells of various glasses, VASP's wavenumbers agreed within about 5 cm⁻¹ (root mean square). So small a cell describes the lowest band poorly, and overstates a localised mode's participation ratio.", "columns": ["per cent of the modes", "their mean diffusivity in mm²/s", "per cent of the conductivity at 300 K", "their mean participation ratio at Γ", "per cent of the infrared intensity at Γ, by the Born charges of every cell"], "by_wavenumber_per_cm": {"0 to 50": [1.2, 1.035, 4.6, 0.16, 0.0], "50 to 100": [6.3, 0.472, 11.1, 0.19, 0.8], "100 to 150": [8.2, 0.374, 11.3, 0.26, 1.9], "150 to 200": [8.0, 0.366, 10.5, 0.37, 3.3], "200 to 250": [8.0, 0.34, 9.5, 0.42, 6.1], "250 to 300": [8.1, 0.348, 9.4, 0.43, 9.5], "300 to 350": [7.8, 0.349, 8.6, 0.43, 9.5], "350 to 400": [7.6, 0.324, 7.2, 0.41, 10.9], "400 to 450": [7.2, 0.321, 6.3, 0.42, 11.6], "450 to 500": [7.1, 0.314, 5.6, 0.38, 10.6], "500 to 550": [6.5, 0.29, 4.3, 0.34, 8.7], "550 to 600": [5.8, 0.281, 3.4, 0.32, 8.2], "600 to 650": [4.7, 0.298, 2.7, 0.31, 6.5], "650 to 700": [3.2, 0.307, 1.7, 0.29, 3.5], "700 to 750": [3.0, 0.33, 1.5, 0.29, 2.4], "750 to 800": [3.0, 0.311, 1.2, 0.24, 2.0], "800 to 850": [2.2, 0.227, 0.6, 0.17, 1.7], "850 to 900": [1.3, 0.211, 0.3, 0.09, 1.5], "900 to 950": [0.6, 0.182, 0.1, 0.04, 1.3], "950 to 1000": [0.1, 0.242, 0.0, null, 0.0]}}, "dielectric_response": {"method": "Perturbation theory in r²SCAN+rVV10 by our DFT code, on a shifted 2×2×2 mesh, with the ions' part from the harmonic modes at Γ. One soft mode can dominate that part in a cell, so these are medians over every cell.", "known_error": "These weren't themselves checked against measurements. In 356 oxide cells both constants were a median 2% above those of a method in VASP, whose static constant erred by about 25% against measured oxides. That one was 1.6 to 1.8 times too high for five of nine films with much La or Zr, and only 0.4 to 0.6 of the four highest measured constants, those of Nb₂O₅, SrTa₂O₆, LaLuO₃ and a bismuth borate.", "electronic_dielectric_constant": 5.07, "static_dielectric_constant": 24.5, "mean_born_charges_e": {"Hf": 5.3, "O": -2.55, "Ti": 4.99}}, "notes_on_the_results": {"remarks": ["One melt gave no relaxation. The relaxation stalled."]}, "run_times": ["r²SCAN+rVV10 relaxation, perturbation theory with a field and Allen–Feldman sums in our DFT code, 5 runs (99 to 102 atoms): 627 to 1,157 s each on 16 vCPUs (AMD EPYC)."]}